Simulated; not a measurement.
{"formula": "Ba(NH3)(BH4)2", "space_group": "Pnma", "property": "lattice thermal conductivity", "of": {"temperature_K": 300}, "method": {"name": "the phonons' Boltzmann equation with three-phonon, four-phonon and isotope scattering, and wave-like tunnelling between branches, on forces from r²SCAN", "program": "The DFT code, phono3py 4.13 and FourPhonon 1.3, with our own scripts for the force constants", "known_error": "In our tests near 300 K, some in PBEsol, crystals that were too anharmonic for this method or had imaginary modes came out at 0.3 to 4 times the measured value."}, "notes": ["Wavevectors q are in the reciprocal axes of the conventional cell.", "The remaining notes are on the crystal's structure and ground state.", "The gap in r²SCAN is typically 20 to 30% too narrow, by our tests."], "caution": "Some of these results are doubtful; see the notes after them.", "values": {"conductivity_W_per_m_K": null}, "structure": {"cell": {"a": 12.733, "b": 5.007, "c": 9.178}, "sites": [["Ba", "4c", 0.1598, 0.25, 0.073], ["B", "4c", 0.228, 0.25, 0.3921], ["B", "4c", 0.4737, 0.25, 0.6603], ["N", "4c", 0.3813, 0.25, 0.0568], ["H", "4c", 0.1334, 0.25, 0.3718], ["H", "4c", 0.244, 0.25, 0.5233], ["H", "4c", 0.3921, 0.25, 0.7296], ["H", "4c", 0.4032, 0.25, 0.9504], ["H", "4c", 0.4503, 0.25, 0.5306], ["H", "8d", 0.0248, 0.0498, 0.8136], ["H", "8d", 0.0852, 0.5877, 0.6039], ["H", "8d", 0.2328, 0.5518, 0.835]], "relaxed_in": "r²SCAN", "starting_structure": "a measured one from the Crystallography Open Database"}, "ground_state": {"method": "r²SCAN", "program": "dft", "energy_above_hull_meV_per_atom": 0, "magnetic_order": "none"}, "notes_on_the_results": {"notes": ["The conductivity isn't settled, since the calculation gives its phonons a mean width of 72.0% of their frequencies, counting none as over 100%, which is too wide for the method, whose limit is 8%. That width may be the method's error, since the crystal has stiff bonds, with phonons up to 3572 cm⁻¹, and where such bonds swing, as in a molecular ion, this method can overstate four-phonon scattering. Without four-phonon scattering, whose calculated rates are unsure once they are so high, the mean width would be 6.6%. The fitted force constants give no imaginary phonon.", "The solution itself came to 2.17 W/(m K), as a mean over directions. That and the figures below may be far off, and count as no values. In our tests, crystals that were too anharmonic mostly came out at 0.4 to 0.9 times their measured conductivities, but CuI at 4 times. The force constants were fitted to the forces in 36 randomly displaced supercells, with Born charges found by perturbation theory with r²SCAN.", "By direction, the solution came to 1.41 W/(m K) along a, 2.79 along b and 2.31 along c. These values by direction aren't settled, since the mesh of phonons is too coarse for them.", "The heat capacity is 1.85 MJ/(m³ K). In displacements as large as classical thermal motion's, the cubic forces are 18% of the harmonic ones. The strongest bonds set that figure, which says little of a loosely held atom. Over all the modes, most of which carry little heat, the phonons' widths are on average 72.0% of their frequencies, and would be 6.6% without four-phonon scattering. Four-phonon collisions make 60% of the scattering of those that carry the heat.", "Half of the heat is carried by phonons below 27 cm⁻¹, and nine tenths below 61, in a spectrum that reaches 3572 and whose widest gap runs from 2447 to 3447. Half is carried by free paths of over 4.6 nm, in modes that hold 0.28% of the heat capacity. Half is carried by phonons that are faster than 1.7 km/s, and half by those that live longer than 3.7 ps. These medians follow whichever modes still carry the heat, so more scattering can raise them.", "By frequency, 30% of the heat is carried below 20 cm⁻¹, and from there, in steps of 10 cm⁻¹, the shares are 26, 18, 7, 8, 3, 2 and 1%, with 4% above 90. By branch, counted from the lowest at each wavevector, the first 6 carry 40, 24, 9, 7, 4 and 4%, and the other 174 together 12%.", "These are the 8 modes with the largest shares of the heat on this mesh of 63 wavevectors, each with its number of equivalent wavevectors, its frequency, speed and lifetime, and their joint share: branch 2 at q = (1/3, 0, 0), ×2, 19 cm⁻¹, 2.0 km/s, 12 ps, 17.6%; branch 1 at q = (0, 1/7, 0), ×2, 19 cm⁻¹, 2.0 km/s, 6.2 ps, 9.7%; branch 1 at q = (0, 0, 1/3), ×2, 23 cm⁻¹, 1.8 km/s, 5.4 ps, 9.4%; branch 1 at q = (1/3, 1/7, 0), ×4, 25 cm⁻¹, 1.7 km/s, 3.7 ps, 7.4%; branch 4 at q = (0, 1/7, 0), ×2, 39 cm⁻¹, 1.6 km/s, 6.4 ps, 4.5%; branch 1 at q = (1/3, 0, 1/3), ×4, 28 cm⁻¹, 1.4 km/s, 2.3 ps, 3.8%; branch 3 at q = (1/3, 0, 0), ×2, 28 cm⁻¹, 2.4 km/s, 1.6 ps, 3.3%; branch 1 at q = (1/3, 0, 0), ×2, 18 cm⁻¹, 1.9 km/s, 2.2 ps, 3.1%. The modes nearest Γ also stand for the longer waves that the mesh misses, so their shares, and those of the lowest frequencies, depend on the mesh. The four-phonon rates are sampled at random, so the lifetime and share of a mode that is scattered mostly that way can be far off.", "It would be 28% higher without four-phonon scattering, the same with one isotope of each element, and the same by relaxation times, which treat every collision as resisting the flow. Tunnelling between modes gives 96% of it, or 2.1 W/(m K), which is left out of the shares of the heat above. In grains of 100 nm, whose walls scatter every phonon, it is 2.16 W/(m K), or 100% as much. That includes 2.1 W/(m K) of tunnelling, which was calculated again with the walls' scattering added to the modes' widths. Of the heat in those grains, tunnelling aside, half is carried below 28 cm⁻¹ and nine tenths below 67, and the lowest three branches carry 71%. Tunnelling isn't calculated again for the mean values without four-phonon scattering and with one isotope of each element, but is held at 2.1 W/(m K).", "By the fitted force constants, the lowest optical mode at Γ is 38 cm⁻¹, moving the atoms mostly along c, with 83% of its kinetic energy on Ba; and the lowest mode of the waves that double the cell, at q = (1/2, 0, 0), is 26 cm⁻¹, moving the atoms mostly along c, with 78% of its kinetic energy on Ba. Under 40 cm⁻¹ the fit can be off by tens of cm⁻¹, and can hide a weak instability. A mode can be low because its atoms are heavy, so these shares needn't show which atom is held most loosely.", "At 300 K its phonons are strongly damped. Heat then also shifts their frequencies, which is left out, and can change the value by a third or more. The widths and the four-phonon share may be too high, and the conductivity too low, since the crystal has stiff bonds, with phonons up to 3572 cm⁻¹, and where such bonds swing, as in a molecular ion, this method can overstate four-phonon scattering. Hydrogen's zero-point motion is large, and its effect on the force constants is left out. In our test, r²SCAN gave LiH 1.5 times its measured conductivity, and NaH 3 times a pressed pellet's.", "A separate calculation of its harmonic spectrum, by frozen waves, found no imaginary mode at its own wavevectors.", "The remaining notes are on the crystal's structure and ground state.", "Its volume ends 5% smaller than in the measured structure from which it began, which is beyond the usual error.", "The crystal's relaxation began in space group P2_12_12_1 with 60 atoms in the primitive cell, and ended within 0.03 Å of the higher symmetry of space group Pnma."]}, "run_times": {"this_property": ["Drawing of randomly displaced supercells: 6 s on 4 vCPUs (Intel Xeon).", "r²SCAN single point, 40 runs: from 7 s (180 atoms, 2 k-points) to 23 s (300 atoms, 4 k-points) on 16 vCPUs (AMD EPYC), summing to 9.1 min.", "r²SCAN DFPT permittivity and Born charges with their ground state (60 atoms, 16 k-points, further k-points of its own for the field's response): 22 s on 16 vCPUs (AMD EPYC).", "phono3py and FourPhonon, phonon Boltzmann transport with three-phonon scattering and randomly sampled four-phonon processes, after a fit of force constants to given forces (60 atoms, 63 three-phonon q-points): 16 min on 16 vCPUs (AMD EPYC).", "Together these used 6.8 vCPU-hours."]}}